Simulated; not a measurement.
{"formula": "KRhTeO6", "space_group": "P312", "property": "effective masses", "method": {"name": "r²SCAN without spin–orbit coupling or phonons, as the bare bands' conductivity masses, averaged over each edge's carriers at 300 K", "program": "The DFT code and BoltzTraP2 26.3.1"}, "notes": ["A carrier's mass is the harmonic mean over directions.", "The distance to the next band is the least at one k-point, among the states within 0.1 eV of the edge.", "The masses are averaged over magnetic domains.", "Spin–orbit coupling on its heavy atoms can change the masses markedly.", "The moments are held in their order, which a real crystal may have lost at 300 K. Another order, even of nearly the same energy, can halve or double a heavy mass.", "Values are capped at 50 mₑ. A heavier mass is only rough, and the interpolation's noise can make it far too light.", "The remaining notes are on the crystal's structure and ground state.", "The magnetic orders were compared without spin–orbit coupling, which is strong on Rh, and can change which is lowest.", "r²SCAN can choose the wrong magnetic order, or give one to a crystal that really has none."], "caution": "Some of these results are doubtful; see the notes after them.", "values": {"electron_mass_mₑ": 25, "electron_masses_by_direction_mₑ": {"in the ab plane": 20, "along c": "over 50"}, "electron_density_of_states_mass_mₑ": 12, "effective_density_of_conduction_states_at_300_K_per_cm3": 1e+21, "distance_to_the_next_conduction_band_of_its_spin_eV": 0.08, "hole_mass_mₑ": 6.3, "hole_masses_by_direction_mₑ": {"in the ab plane": 5.2, "along c": 11}, "hole_density_of_states_mass_mₑ": 5.5, "effective_density_of_valence_states_at_300_K_per_cm3": 3.2e+20, "distance_to_the_next_valence_band_of_its_spin_eV": 0.35}, "structure": {"cell": {"a": 5.191, "c": 5.985}, "sites": [["K", "1a", 0, 0, 0], ["Rh", "1d", "1/3", "2/3", 0.5], ["Te", "1f", "2/3", "1/3", 0.5], ["O", "6l", 0.3876, 0.0019, 0.3164]], "relaxed_in": "r²SCAN", "starting_structure": "a calculated one from the Alexandria database"}, "ground_state": {"method": "r²SCAN", "program": "dft", "energy_above_hull_meV_per_atom": 48, "magnetic_order": "antiferromagnetic", "kind_of_order_is_decided_in_this_method": false}, "notes_on_the_results": {"notes": ["Electrons: 20.4 mₑ in the ab plane and 51 along c, with a harmonic mean of 25.4. Their density-of-states mass, with all bands and valleys, is 11.9 mₑ. At the edge's own wavevector, the next band of its spin lies 0.22 eV higher. Among the states within 0.1 eV of the edge, that vertical distance falls to about 0.08 eV.", "The gap of these bands, 0.42 eV, is well under HSE06's, 1.68, but HSE06 can overstate the gaps of such compounds, so either may be the nearer.", "The real crystal may be a metal, without these band edges.", "The magnetic cell is twice as large as the crystal's primitive cell. That folds the bands, so the next band can be the same one, brought from another wavevector.", "The remaining notes are on the crystal's structure and ground state.", "The magnetic order is undecided, since the lowest states are too close to rank with confidence.", "The gap depends on the order: in r²SCAN and on the same k-points, another state, with a net moment of 2.0 μB per formula unit, has a gap that is 0.10 eV narrower.", "Without a U, the gap in r²SCAN of a compound with moments on an open d shell can be several times too narrow."], "on_the_method": {"known_error": "We have no test on magnets or on bands as narrow as its electrons' and holes', whose masses depend strongly on the functional, and whose real carriers often hop as small polarons."}}, "run_times": {"this_property": ["r²SCAN single point with band energies, 4 runs (18 atoms, 224 k-points, spin-polarised): from 46 s (bands at 62 k-points) to 3.3 min (bands at 320 k-points) on 16 vCPUs (Intel Xeon), summing to 8.0 min.", "BoltzTraP2, band interpolation and Boltzmann transport (18 atoms, 8 bands, 311 irreducible k-points): 4 s on 4 vCPUs (Intel Xeon).", "Together these used 2.1 vCPU-hours."]}}